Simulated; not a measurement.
{"step": "SiF3* → SiF2* + F*", "face": "δ-Ni₂Si(100)", "about": "Part of a network of reactions for the thermal atomic layer deposition of Ni2Si on itself. The slab was cut from the crystal at rev-vdW-DF2's lattice (a = 5.016, b = 3.715, c = 7.040 Å), and is 6.9 Å thick, with its lowest 44% of atoms held and Ni outermost. In rev-vdW-DF2 it had the lowest surface energy, by only 1 to 3%, of 57 endings of 9 low-index faces that aren't polar, each in its smallest cell, at chemical potentials midway between those of the film's equilibria with its two neighbouring solids. In rev-vdW-DF2's tests of this slab with Cl, CO and an adatom, a finer k-mesh than the energies' moved an energy of adsorption by up to 0.007 eV (0.5%), a wider cell (where the site was the same) by 0.009 eV (0.7%), and more held layers by 0.07 eV (5.0%), where the percentages are of those energies' mean size. The film is taken to be this form of the crystal, though it may grow in another, or be amorphous.", "method": "Plane-wave PAW DFT in our DFT code. rev-vdW-DF2 made the structures and vibrations, from starts that learned potentials proposed, and r²SCAN+rVV10, optB88-vdW and RPBE are single points on those structures. optB88-vdW is close kin to rev-vdW-DF2, so their agreement shows little, and RPBE has no dispersion, so it binds large fragments too weakly. A star marks what is adsorbed. Each fragment is alone in its cell on a clean face, where a film that grows is crowded and rough. Energies are electronic, with no zero-point energy unless they say so. The slab is Ni48Si24, with its lowest 32 atoms held, in a cell of 1.05 nm² by 22.5 Å, with a dipole correction. Its k-mesh is 2×2 shifted for structures and 3×3 for energies, which are extrapolated from a Gaussian smearing of 0.2 eV. Each energy had a search for lower electronic states. rev-vdW-DF2's also tested for a magnet, and the other methods have spin only where it found one. Wavenumbers are with the slab held still, so by the reduced mass the stretch of a bond to one of its atoms is too low, by up to about half where that atom is much the lighter. Reactants and products are each at their lowest found, and apart, from runs that aren't among those timed here. Atoms count as bonded within 1.22 times the sum of their covalent radii plus 0.1 Å, and hollows of different stacking aren't told apart.", "search": "The learned potential PET-MAD began 18 scans and 40 guesses with the bonds half made, and refined the lowest, which it also tried at 24 other places. Another learned potential climbed from 32 copies of the lowest tops. DFT tried 3 of the lowest paths, and a lower one may exist. Moves between sites and conformers are taken to be faster than the step. One calculator jumped between all these structures, which is the likely cause of any warning on its trajectory's energy.", "known_errors": ["Against 15 barriers of small molecules on Ru, Rh, Ir and NiAl, derived from measurements (three are those of functionals that match molecular beams, one of them RPBE), the mean absolute error was 0.41 eV (46% of the mean size) in rev-vdW-DF2, 0.50 (55%) in r²SCAN+rVV10, 0.35 (39%) in optB88-vdW and 0.16 (18%) in RPBE. On average rev-vdW-DF2 put the 7 from the gas 0.56 eV (77%) too low, the 5 splittings on the surface 0.29 eV (31%) too low and the 3 recombinations 0.28 eV (22%) too high. In rev-vdW-DF2, 29 differences between them of over 0.2 eV (0.87 on average) were 58% off, and 86% had the right sign. So rev-vdW-DF2 missed our pass mark (0.2 eV and 25%, with differences under 50% off and 85% right in sign). RPBE met it. Trends between faces are barely tested. No measured case had a halogen, a precursor or a large ligand, or was on Mo or a silicide.", "A random 162 steps were searched again on PET-MAD alone, about three times as hard and from another seed. In rev-vdW-DF2 its top was over 0.1 eV lower (about 14% of a typical barrier) in 24, and that much higher in 11. Only 10 of the lower ones were converged saddles that lead to the products, and those were at most 0.5 eV lower.", "As a test of the program alone, VASP made r²SCAN+rVV10 single points on the same structures for 1099 steps of smaller fragments without spin. Its barriers differed from our DFT code's by a mean 0.004 eV (0.6% of their mean size), and by at most 0.03."], "outcome": "The top is a saddle that was converged on DFT's forces, with a negative curvature along its mode. DFT relaxations from its two sides gave the structures before and after it. Those could stop at 0.05 eV/Å, so either may be a shelf and no true minimum.", "top_above_the_reactants_eV": {"rev-vdW-DF2": 0.91, "r²SCAN+rVV10": 1.05, "optB88-vdW": 0.95, "RPBE": 0.98, "range": "0.14 eV, 14% of their mean size (0.14 eV without RPBE)"}, "reaction_energy_eV": {"rev-vdW-DF2": 0.6, "r²SCAN+rVV10": 0.68, "optB88-vdW": 0.64, "RPBE": 0.64, "range": "0.08 eV, 13% of their mean size (0.08 eV without RPBE)", "signs": "agree"}, "rates": {"about": "By transition-state theory, at kT/h over the highest in free energy of the top and the two sides, with no tunnelling, diffusion or count of equivalent paths. Where two fragments meet, a constant is per site, and is to be multiplied by both coverages. The adsorbate's atoms vibrate harmonically on a rigid slab, with imaginary modes and those under 50 cm⁻¹ raised to that, which understates the entropy of what is loosely bound.", "°C": [200, 300, 400], "forward": {"rev-vdW-DF2_zero_point_change_to_the_top_eV": -0.04, "rev-vdW-DF2_prefactor_over_the_top_at_300_°C_per_s": "5.4e+12", "log10_rate_constant_per_s": {"rev-vdW-DF2": [3.4, 5.1, 6.2], "r²SCAN+rVV10": [1.9, 3.8, 5.2], "optB88-vdW": [3.0, 4.7, 5.9], "RPBE": [2.6, 4.4, 5.7], "range": [1.5, 1.3, 1.0], "range_without_RPBE": [1.5, 1.3, 1.0]}}, "backward": {"rev-vdW-DF2_zero_point_change_to_the_top_eV": 0.0, "rev-vdW-DF2_prefactor_over_the_top_at_300_°C_per_s": "2.1e+12", "log10_rate_constant_per_s": {"rev-vdW-DF2": [9.1, 9.7, 10.1], "r²SCAN+rVV10": [8.4, 9.1, 9.6], "optB88-vdW": [9.1, 9.7, 10.1], "RPBE": [8.7, 9.3, 9.8], "range": [0.7, 0.6, 0.5], "range_without_RPBE": [0.7, 0.6, 0.5]}}}, "in_rev-vdW-DF2": {"apart": {"SiF3*": "Si to 1 Ni; F to 1 Ni", "F*": "F to 1 Si", "SiF2*": "Si to 2 Ni and 1 Si"}, "along_the_path": {"before": {"eV_against_the_top_on_the_structures_mesh": -0.77, "parting_F1–Si2_Å": 1.61, "bonded": "Si to 1 Ni"}, "top": {"eV_against_the_top_on_the_structures_mesh": 0.0, "parting_F1–Si2_Å": 2.17, "bonded": "F to 1 Si; Si to 2 Ni"}, "after": {"eV_against_the_top_on_the_structures_mesh": -0.18, "parting_F1–Si2_Å": 3.42, "bonded": "F to 1 Si; Si to 2 Ni"}}, "at_the_top": {"bonds_to_the_slab_Å": {"F1–Si(s)": [1.78], "Si2–Ni(s)": [2.2, 2.45]}, "own_bonds_Å": {"F1–Si2": 2.17, "Si2–F3": 1.6, "Si2–F4": 1.6}, "bader_charge_e": -0.47, "bader_charges_e": {"F1": -0.86, "Si2": 2.09, "F3": -0.85, "F4": -0.85}, "work_function_eV": {"clean": 4.95, "with_it": 5.43}, "d_band_centre_of_the_bonded_atoms_when_clean_eV": -1.48, "largest_move_of_a_slab_atom_Å": 0.25, "wavenumbers_cm-1": "183i 47 90 92 150 180 205 211 350 439 829 883", "structure_Å": "F1 0.00 0.00 1.32; Si2 -1.49 -1.57 1.45; F3 -0.52 -2.39 2.42; F4 -2.36 -0.64 2.42; Si(s) 0.30 0.32 -0.40; Ni(s) -1.29 -1.37 -0.73; Ni(s) -2.88 -3.04 0.07"}}, "run_times": ["a search for a fragment's poses with the learned potential PET-MAD (76 atoms): 516 s on 16 vCPUs (AMD EPYC).", "a search for a step's saddles with the learned potential PET-MAD (76 atoms): 2,279 s on 16 vCPUs (Intel Xeon).", "rev-vdW-DF2 search for a saddle and its ends in our DFT code, with the learned potential PET-MAD choosing the steps (76 atoms): 807 s on 16 vCPUs (AMD EPYC).", "rev-vdW-DF2 relaxation of a slab in our DFT code (72 atoms): 23 s on 16 vCPUs (AMD EPYC).", "rev-vdW-DF2 single point on a slab in our DFT code, with a search for lower electronic states, 3 runs (72 to 76 atoms): 21 to 327 s each on 16 vCPUs (AMD EPYC).", "r²SCAN+rVV10 single point on a slab in our DFT code, with a search for lower electronic states, 2 runs (72 to 76 atoms): 89 to 248 s each on 16 vCPUs (AMD EPYC).", "optB88-vdW single point on a slab in our DFT code, with a search for lower electronic states, 2 runs (72 to 76 atoms): 32 to 44 s each on 16 vCPUs (AMD EPYC).", "RPBE single point on a slab in our DFT code, with a search for lower electronic states, 2 runs (72 to 76 atoms): 26 to 35 s each on 16 vCPUs (AMD EPYC).", "searches for saddles and their ends with a learned potential, and not DFT (76 atoms): 6 s on one shared H100.", "rev-vdW-DF2 force constants of an adsorbate by finite differences in our DFT code (76 atoms): 393 s on 16 vCPUs (Intel Xeon)."]}